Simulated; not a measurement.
{"formula": "Zr2Ti3Bi2", "space_group": "C2/m", "property": "magnetic ground state among collinear orders", "method": {"name": "r²SCAN", "program": "dft", "known_error": "On metals with no moment on V to Ni or in an f shell in our tests, it told rightly whether a magnet has a net moment or is an antiferromagnet in 4 of 7, gave moments to 7 of 18 that have no magnetic order, and made weak magnets' moments several times too large. Its competing phases and elements may have used any of our builds. Put on one zero, their energies agreed within 0.13 meV per atom in nine of ten, but about one magnetic run in fifty ended in another state."}, "notes": ["The moments are spins alone, and a site's is that within a sphere whose radius is about 0.4 of its atom's shortest bond.", "A label such as Ti1 counts that element's sites, in the structure's order.", "The values with spin–orbit coupling rest on a further run, with no atom moved and the spins started along c. All the others leave it out.", "r²SCAN can give a metal moments that are too large, or that the real one lacks, and can choose the wrong order."], "caution": "Some of these results are doubtful; see the notes after them.", "structure": {"cell": {"a": 10.845, "b": 3.914, "c": 7.545, "beta": 107.75}, "sites": [["Zr", "4i", 0.4091, 0, 0.2645], ["Ti", "2a", 0, 0, 0], ["Ti", "4i", 0.1227, 0, 0.4416], ["Bi", "4i", 0.3171, 0, 0.8098]], "relaxed_in": "r²SCAN", "starting_structure": "a calculated one from the Alexandria database"}, "values": {"magnetic_order": "antiferromagnetic", "kind_of_order_is_decided_in_this_method": true, "net_moment_μB_per_formula_unit": 0.0, "site_moments_μB": {"Ti1": [1.05, -1.05], "Ti2": [1.01, -1.01]}, "with_spin_orbit": {"sizes_of_spin_moments_μB": {"Ti": 1.04}}, "without_it_on_the_same_k_points": {"sizes_of_spin_moments_μB": {"Ti": 1.03}}, "list_of_orders": [{"order": "the ground state's order (spins opposed in all of the Ti2–Ti2 pairs at 3.05 Å, all of the Ti1–Ti2 pairs at 3.19 Å and half of the Ti2–Ti2 pairs at 3.28 Å)", "energy_meV_per_magnetic_atom": -56}, {"order": "spins opposed in all of the Ti2–Ti2 pairs at 3.05 Å, half of the Ti1–Ti2 pairs at 3.19 Å and all of the Ti2–Ti2 pairs at 3.28 Å (0.6 to 0.9 μB on Ti)", "energy_meV_per_magnetic_atom": -10.5}, {"order": "spins opposed in all of the Ti2–Ti2 pairs at 3.05 Å, none of the Ti1–Ti2 pairs at 3.19 Å and half of the Ti2–Ti2 pairs at 3.28 Å (0.7 μB on Ti)", "energy_meV_per_magnetic_atom": -8.5}, {"order": "parallel spins (0.2 to 0.9 μB on Ti)", "energy_meV_per_magnetic_atom": 0}]}, "ground_state": {"method": "r²SCAN", "program": "dft", "energy_above_hull_meV_per_atom": 78}, "notes_on_the_results": {"notes": ["By their coarse meshes of k-points, the list's energies can be several meV off.", "Spins are opposed in all of the Ti2–Ti2 pairs at 3.05 Å and in all of the Ti1–Ti2 pairs at 3.19 Å. The spins form alternating (1 1 −1) layers, 1.2 Å apart.", "This is the lowest state found from 15 collinear starts. The list's distances and energies, per Ti, are from rougher runs with fewer k-points, on one structure close to the final one. With the two compared states relaxed and with the full k-points, this state lies 45 meV per Ti below parallel spins. The list leaves out further states, from −5.1 up.", "In its magnetic order, a distortion shifts atoms by up to 0.02 Å, which is averaged out in the structure that is given."]}}